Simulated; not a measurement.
{"material": "β-Al₀.₂₅In₀.₂₅Ga₁.₅O₃/β-AlGaO₃ on β-Ga₂O₃(−201)", "family": "junctions of β-Ga₂O₃'s alloys", "design": {"substrate": "beta-Ga2O3", "face": "-201", "first": "beta-Al0.25In0.25Ga1.5O3", "second": "beta-AlGaO3"}, "junction": "β-Al₀.₂₅In₀.₂₅Ga₁.₅O₃/β-AlGaO₃ on β-Ga₂O₃(−201)", "structure": "β-gallia", "substrate": "β-Ga₂O₃", "face": "(−201)", "method": {"program": "dft", "version": "0.2.0 for most permittivities and relaxations of superlattices", "settings": "PAW at 520 eV. Each layer is relaxed in r²SCAN as a strained bulk crystal. Its band edges are those of a dielectric-dependent hybrid, which is PBE0 with its share of exact exchange set once to the inverse of the layer's electronic permittivity in r²SCAN. r²SCAN adds the shifts from a finer k-mesh and from spin–orbit coupling. The potentials at the atoms of an r²SCAN superlattice line up the two layers, whose middles are held while the interfaces relax, and the barriers are the mean of its two interfaces'."}, "check_against_measurements": {"summary": "The barrier for electrons was compared with 10 measured junctions of β-(Al,Ga)₂O₃ on β-Ga₂O₃ (Bhuiyan et al., 2020, 2021 and 2023; Wakabayashi et al., 2018), each a valence offset from photoemission plus measured gaps, with up to 52% Al, which was rounded to eighths. Its mean error was 0.07 eV in a value and 0.12 eV in a change between two junctions, but nine of the ten come from one laboratory and are uncertain by 0.15 to 0.2 eV, and four are on (100), which isn't offered here since its calculated value depends by up to 0.2 eV on where the alloy's cell is cut. The barrier for holes, on which the type of alignment rests, failed its check, and the face's effect, alloys with In or more Al, other substrates and the gaps are unchecked.", "properties": {"barrier for electrons": {"bar": "met", "least_change_taken_as_resolved": "0.2 eV"}}, "failed": {"barrier for holes": "an error in a change of 0.133 eV, against a bar of 0.06 and 0.125 for predicting no change"}}, "warnings": "An alloy is one small ordered cell, the interfaces are undoped, and the atoms don't vibrate. Whether a layer could be grown, or would relax its strain, separate or take another structure, is untested.", "definitions": "The barrier for electrons is the second layer's conduction edge less the first's, and that for holes is the first's valence edge less the second's. Of the four methods, the last is the result, and the only one that the check against measurements speaks of. The substrate only sets the lattice in the plane. Strain is positive under tension, against a lattice that in an alloy is interpolated linearly between calculated ones.", "barriers_from_the_first_layer_into_the_second_eV": {"r²SCAN": {"electrons": 0.624, "holes": 0.105}, "HSE06": {"electrons": 0.599, "holes": 0.129}, "dielectric-dependent hybrid": {"electrons": 0.7, "holes": 0.303}, "that hybrid with spin–orbit coupling": {"electrons": 0.7, "holes": 0.303}}, "calculated_alignment": "straddling (type I)", "layers": [{"material": "β-Al₀.₂₅In₀.₂₅Ga₁.₅O₃", "is_an_ordered_model_of_an_alloy": true, "strains_along_the_cell_vectors_in_the_plane_percent": [-1.28, -1.01], "principal_strains_in_the_plane_percent": [-1.28, -1.01], "strain_along_the_growth_percent": 1.0, "mean_bonds_A": {"In–O": 2.131, "Al–O": 1.944, "Ga–O": 2.0, "Ga–O in tetrahedra": 1.842}, "electronic_permittivity_r2scan": 3.69, "share_of_exact_exchange": 0.271, "orbitals_of_the_edges_r2scan": {"valence": {"O 2p": 0.982, "Ga 4p": 0.007, "Ga 3d": 0.006}, "conduction": {"O 2s": 0.305, "O 2p": 0.037, "In 5s": 0.121, "Al 3s": 0.037, "Ga 4s": 0.483, "Ga 4p": 0.015}}, "gap_eV": {"r²SCAN": 2.991, "HSE06": 4.112, "dielectric-dependent hybrid": 5.05, "that hybrid with spin–orbit coupling": 5.051}, "structure_before_relaxing_A": {"symbols": ["O", "O", "O", "O", "O", "O", "O", "O", "O", "O", "O", "O", "In", "Al", "Ga", "Ga", "Ga", "Ga", "Ga", "Ga"], "cell": [[14.736743, 0.0, 0.0], [0.0, 3.039, 0.0], [3.472032, 0.0, 4.743483]], "positions": [[3.302887, 0.0, 1.029336], [10.671259, 1.5195, 1.029336], [13.069028, 0.0, 1.043566], [5.700656, 1.5195, 1.043566], [8.229513, 0.0, 1.257023], [15.597885, 1.5195, 1.257023], [9.979262, 0.0, 3.48646], [2.61089, 1.5195, 3.48646], [5.139747, 0.0, 3.699917], [12.508119, 1.5195, 3.699917], [14.905888, 0.0, 3.714148], [7.537516, 1.5195, 3.714148], [5.031325, 0.0, 0.028461], [12.399697, 1.5195, 0.028461], [13.17745, 0.0, 4.715023], [5.809078, 1.5195, 4.715023], [14.747169, 0.0, 1.826241], [7.378797, 1.5195, 1.826241], [3.461606, 0.0, 2.917242], [10.829978, 1.5195, 2.917242]]}, "structure_after_relaxing_A": {"symbols": ["O", "O", "O", "O", "O", "O", "O", "O", "O", "O", "O", "O", "In", "Al", "Ga", "Ga", "Ga", "Ga", "Ga", "Ga"], "cell": [[14.736743, 0.0, 0.0], [0.0, 3.039, 0.0], [3.438951, 0.0, 4.758218]], "positions": [[3.142966, 0.0, 1.082797], [10.761556, 1.5195, 0.967357], [13.022119, 0.0, 0.982938], [5.770887, 1.5195, 1.218774], [8.31709, 0.0, 1.245027], [15.487959, 1.5195, 1.294077], [10.131412, 0.0, 3.400973], [2.50077, 1.5195, 3.550565], [4.975106, 0.0, 3.77176], [12.589579, 1.5195, 3.683745], [14.933724, 0.0, 3.734277], [7.403017, 1.5195, 3.688176], [5.056869, 0.0, 0.00844], [12.40517, 1.5195, -0.012486], [13.216237, 0.0, 4.727963], [5.628501, 1.5195, 4.768727], [14.64054, 0.0, 1.871549], [7.462175, 1.5195, 1.839308], [3.332753, 0.0, 2.942652], [10.978513, 1.5195, 2.815558]]}}, {"material": "β-AlGaO₃", "is_an_ordered_model_of_an_alloy": true, "strains_along_the_cell_vectors_in_the_plane_percent": [1.9, 2.19], "principal_strains_in_the_plane_percent": [1.9, 2.19], "strain_along_the_growth_percent": -1.43, "mean_bonds_A": {"Al–O": 1.955, "Ga–O in tetrahedra": 1.854}, "electronic_permittivity_r2scan": 3.38, "share_of_exact_exchange": 0.296, "orbitals_of_the_edges_r2scan": {"valence": {"O 2p": 0.984, "Ga 3d": 0.009}, "conduction": {"O 2s": 0.307, "O 2p": 0.055, "Al 3s": 0.213, "Ga 4s": 0.422}}, "gap_eV": {"r²SCAN": 3.721, "HSE06": 4.841, "dielectric-dependent hybrid": 6.053, "that hybrid with spin–orbit coupling": 6.054}, "structure_before_relaxing_A": {"symbols": ["O", "O", "O", "O", "O", "O", "O", "O", "O", "O", "O", "O", "Al", "Al", "Al", "Al", "Ga", "Ga", "Ga", "Ga"], "cell": [[14.736743, 0.0, 0.0], [0.0, 3.039, 0.0], [3.330335, 0.0, 4.558076]], "positions": [[3.272139, 0.0, 0.989102], [10.640511, 1.5195, 0.989102], [13.037854, 0.0, 1.002777], [5.669483, 1.5195, 1.002777], [8.191964, 0.0, 1.20789], [15.560335, 1.5195, 1.20789], [9.875115, 0.0, 3.350186], [2.506743, 1.5195, 3.350186], [5.029224, 0.0, 3.555299], [12.397596, 1.5195, 3.555299], [14.794939, 0.0, 3.568973], [7.426567, 1.5195, 3.568973], [5.030475, 0.0, 0.027348], [12.398847, 1.5195, 0.027348], [13.036604, 0.0, 4.530727], [5.668232, 1.5195, 4.530727], [14.692616, 0.0, 1.754859], [7.324244, 1.5195, 1.754859], [3.374463, 0.0, 2.803217], [10.742835, 1.5195, 2.803217]]}, "structure_after_relaxing_A": {"symbols": ["O", "O", "O", "O", "O", "O", "O", "O", "O", "O", "O", "O", "Al", "Al", "Al", "Al", "Ga", "Ga", "Ga", "Ga"], "cell": [[14.736743, 0.0, 0.0], [0.0, 3.039, 0.0], [3.449676, 0.0, 4.547527]], "positions": [[3.325463, -0.0, 0.968839], [10.693835, 1.5195, 0.968839], [13.058429, -0.0, 0.946653], [5.690057, 1.5195, 0.946653], [8.270512, -0.0, 1.162664], [15.638884, 1.5195, 1.162664], [9.915907, -0.0, 3.384862], [2.547535, 1.5195, 3.384862], [5.12799, -0.0, 3.600874], [12.496362, 1.5195, 3.600874], [14.860956, -0.0, 3.578687], [7.492584, 1.5195, 3.578687], [5.008453, -0.0, 0.016292], [12.376825, 1.5195, 0.016292], [13.177966, -0.0, 4.531235], [5.809594, 1.5195, 4.531235], [14.737211, -0.0, 1.708095], [7.368839, 1.5195, 1.708095], [3.449208, -0.0, 2.839431], [10.81758, 1.5195, 2.839431]]}}], "superlattice": {"thicknesses_A": {"β-Al₀.₂₅In₀.₂₅Ga₁.₅O₃": 14.3, "β-AlGaO₃": 13.6}, "atoms_held": [1, 4, 7, 10, 13, 16, 19, 22, 25, 28, 31, 34, 37, 40, 43, 46, 49, 52, 55, 58, 61, 64, 67, 70, 73, 76, 79, 82, 85, 88, 91, 94, 97, 100, 103, 106, 109, 112, 115, 118], "structure_before_relaxing_A": {"symbols": ["O", "O", "O", "O", "O", "O", "O", "O", "O", "O", "O", "O", "O", "O", "O", "O", "O", "O", "O", "O", "O", "O", "O", "O", "O", "O", "O", "O", "O", "O", "O", "O", "O", "O", "O", "O", "In", "In", "In", "Al", "Al", "Al", "Ga", "Ga", "Ga", "Ga", "Ga", "Ga", "Ga", "Ga", "Ga", "Ga", "Ga", "Ga", "Ga", "Ga", "Ga", "Ga", "Ga", "Ga", "O", "O", "O", "O", "O", "O", "O", "O", "O", "O", "O", "O", "O", "O", "O", "O", "O", "O", "O", "O", "O", "O", "O", "O", "O", "O", "O", "O", "O", "O", "O", "O", "O", "O", "O", "O", "Al", "Al", "Al", "Al", "Al", "Al", "Al", "Al", "Al", "Al", "Al", "Al", "Ga", "Ga", "Ga", "Ga", "Ga", "Ga", "Ga", "Ga", "Ga", "Ga", "Ga", "Ga"], "cell": [[14.736743, 0.0, 0.0], [0.0, 3.039, 0.0], [5.929138, 0.0, 27.917235]], "positions": [[3.142966, 0.0, 1.082797], [6.581917, 0.0, 5.841015], [10.020868, 0.0, 10.599233], [10.761556, 1.5195, 0.967357], [14.200507, 1.5195, 5.725575], [2.902715, 1.5195, 10.483793], [13.022119, 0.0, 0.982938], [1.724327, 0.0, 5.741156], [5.163278, 0.0, 10.499374], [5.770887, 1.5195, 1.218774], [9.209838, 1.5195, 5.976992], [12.648789, 1.5195, 10.73521], [8.31709, 0.0, 1.245027], [11.756041, 0.0, 6.003245], [15.194992, 0.0, 10.761463], [0.751216, 1.5195, 1.294077], [4.190167, 1.5195, 6.052295], [7.629118, 1.5195, 10.810513], [10.131412, 0.0, 3.400973], [13.570363, 0.0, 8.159191], [17.009314, 0.0, 12.917409], [2.50077, 1.5195, 3.550565], [5.939721, 1.5195, 8.308783], [9.378672, 1.5195, 13.067001], [4.975106, 0.0, 3.77176], [8.414057, 0.0, 8.529978], [11.853008, 0.0, 13.288196], [12.589579, 1.5195, 3.683745], [16.02853, 1.5195, 8.441963], [4.730738, 1.5195, 13.200181], [14.933724, 0.0, 3.734277], [3.635932, 0.0, 8.492495], [7.074883, 0.0, 13.250713], [7.403017, 1.5195, 3.688176], [10.841968, 1.5195, 8.446394], [14.280919, 1.5195, 13.204612], [5.056869, 0.0, 0.00844], [8.49582, 0.0, 4.766658], [11.934771, 0.0, 9.524876], [18.334308, 1.5195, 27.904749], [1.107378, 1.5195, 4.745732], [4.546329, 1.5195, 9.50395], [13.216237, 0.0, 4.727963], [16.655188, 0.0, 9.486181], [5.357396, 0.0, 14.244399], [5.628501, 1.5195, 4.768727], [9.067452, 1.5195, 9.526945], [12.506403, 1.5195, 14.285163], [14.64054, 0.0, 1.871549], [3.342748, 0.0, 6.629767], [6.781699, 0.0, 11.387985], [7.462175, 1.5195, 1.839308], [10.901126, 1.5195, 6.597526], [14.340077, 1.5195, 11.355744], [3.332753, 0.0, 2.942652], [6.771704, 0.0, 7.70087], [10.210655, 0.0, 12.459088], [10.978513, 1.5195, 2.815558], [14.417464, 1.5195, 7.573776], [3.119672, 1.5195, 12.331994], [13.642316, 0.0, 15.243493], [17.091992, 0.0, 19.79102], [5.804925, 0.0, 24.338547], [6.273945, 1.5195, 15.243493], [9.723621, 1.5195, 19.79102], [13.173297, 1.5195, 24.338547], [8.638539, 0.0, 15.221307], [12.088215, 0.0, 19.768834], [15.537891, 0.0, 24.316361], [16.00691, 1.5195, 15.221307], [4.719843, 1.5195, 19.768834], [8.169519, 1.5195, 24.316361], [3.850622, 0.0, 15.437318], [7.300298, 0.0, 19.984845], [10.749974, 0.0, 24.532372], [11.218994, 1.5195, 15.437318], [14.66867, 1.5195, 19.984845], [18.118346, 1.5195, 24.532372], [5.496017, 0.0, 17.659516], [8.945693, 0.0, 22.207043], [12.395369, 0.0, 26.75457], [12.864388, 1.5195, 17.659516], [16.314064, 1.5195, 22.207043], [19.76374, 1.5195, 26.75457], [15.444843, 0.0, 17.875528], [18.894519, 0.0, 22.423055], [7.607452, 0.0, 26.970582], [8.076472, 1.5195, 17.875528], [11.526148, 1.5195, 22.423055], [14.975824, 1.5195, 26.970582], [10.441066, 0.0, 17.853341], [13.890742, 0.0, 22.400868], [17.340418, 0.0, 26.948395], [17.809437, 1.5195, 17.853341], [6.52237, 1.5195, 22.400868], [9.972046, 1.5195, 26.948395], [15.325306, 0.0, 14.290946], [4.038239, 0.0, 18.838473], [7.487915, 0.0, 23.386], [7.956935, 1.5195, 14.290946], [11.406611, 1.5195, 18.838473], [14.856287, 1.5195, 23.386], [8.758076, 0.0, 18.805889], [12.207752, 0.0, 23.353416], [15.657428, 0.0, 27.900943], [16.126447, 1.5195, 18.805889], [19.576123, 1.5195, 23.353416], [8.289056, 1.5195, 27.900943], [10.317321, 0.0, 15.982749], [13.766997, 0.0, 20.530276], [17.216673, 0.0, 25.077803], [17.685692, 1.5195, 15.982749], [6.398625, 1.5195, 20.530276], [9.848301, 1.5195, 25.077803], [13.766061, 0.0, 17.114085], [17.215737, 0.0, 21.661612], [5.92867, 0.0, 26.209139], [6.39769, 1.5195, 17.114085], [9.847366, 1.5195, 21.661612], [13.297042, 1.5195, 26.209139]]}, "structure_after_relaxing_A": {"symbols": ["O", "O", "O", "O", "O", "O", "O", "O", "O", "O", "O", "O", "O", "O", "O", "O", "O", "O", "O", "O", "O", "O", "O", "O", "O", "O", "O", "O", "O", "O", "O", "O", "O", "O", "O", "O", "In", "In", "In", "Al", "Al", "Al", "Ga", "Ga", "Ga", "Ga", "Ga", "Ga", "Ga", "Ga", "Ga", "Ga", "Ga", "Ga", "Ga", "Ga", "Ga", "Ga", "Ga", "Ga", "O", "O", "O", "O", "O", "O", "O", "O", "O", "O", "O", "O", "O", "O", "O", "O", "O", "O", "O", "O", "O", "O", "O", "O", "O", "O", "O", "O", "O", "O", "O", "O", "O", "O", "O", "O", "Al", "Al", "Al", "Al", "Al", "Al", "Al", "Al", "Al", "Al", "Al", "Al", "Ga", "Ga", "Ga", "Ga", "Ga", "Ga", "Ga", "Ga", "Ga", "Ga", "Ga", "Ga"], "cell": [[14.736743, 0.0, 0.0], [0.0, 3.039, 0.0], [5.929138, 0.0, 27.917235]], "positions": [[3.110977, 0.0, 1.111909], [6.581917, 0.0, 5.841015], [10.030411, 0.0, 10.596777], [10.754453, 1.5195, 0.99246], [14.200507, 1.5195, 5.725575], [2.885279, 1.5195, 10.528324], [13.046203, 0.0, 1.018722], [1.724327, 0.0, 5.741156], [5.170081, 0.0, 10.480311], [5.792108, 1.5195, 1.229402], [9.209838, 1.5195, 5.976992], [12.67438, 1.5195, 10.746955], [8.386382, 0.0, 1.251919], [11.756041, 0.0, 6.003245], [15.187994, 0.0, 10.735378], [0.799121, 1.5195, 1.279394], [4.190167, 1.5195, 6.052295], [7.636431, 1.5195, 10.811385], [10.145711, 0.0, 3.42509], [13.570363, 0.0, 8.159191], [16.799693, 0.0, 12.996953], [2.502944, 1.5195, 3.561947], [5.939721, 1.5195, 8.308783], [9.388838, 1.5195, 13.052188], [4.982422, 0.0, 3.776221], [8.414057, 0.0, 8.529978], [11.931034, 0.0, 13.219658], [12.601862, 1.5195, 3.689289], [16.02853, 1.5195, 8.441963], [4.614044, 1.5195, 13.183214], [14.944332, 0.0, 3.732545], [3.635932, 0.0, 8.492495], [7.022243, 0.0, 13.232478], [7.413516, 1.5195, 3.678056], [10.841968, 1.5195, 8.446394], [14.448979, 1.5195, 13.233097], [5.022421, 0.0, 0.047383], [8.49582, 0.0, 4.766658], [11.946726, 0.0, 9.535877], [18.339009, 1.5195, 27.961172], [1.107378, 1.5195, 4.745732], [4.544152, 1.5195, 9.52318], [13.218624, 0.0, 4.73411], [16.655188, 0.0, 9.486181], [5.289708, 0.0, 14.206965], [5.6364, 1.5195, 4.773721], [9.067452, 1.5195, 9.526945], [12.645717, 1.5195, 14.185608], [14.685209, 0.0, 1.873649], [3.342748, 0.0, 6.629767], [6.778176, 0.0, 11.365235], [7.500524, 1.5195, 1.824535], [10.901126, 1.5195, 6.597526], [14.370786, 1.5195, 11.37574], [3.337124, 0.0, 2.967922], [6.771704, 0.0, 7.70087], [10.240329, 0.0, 12.455365], [10.984441, 1.5195, 2.8411], [14.417464, 1.5195, 7.573776], [2.945026, 1.5195, 12.406188], [13.683728, 0.0, 15.206437], [17.091992, 0.0, 19.79102], [5.794399, 0.0, 24.339782], [6.295668, 1.5195, 15.227002], [9.723621, 1.5195, 19.79102], [13.189184, 1.5195, 24.300467], [8.618954, 0.0, 15.182853], [12.088215, 0.0, 19.768834], [15.529446, 0.0, 24.333728], [16.02414, 1.5195, 15.16654], [4.719843, 1.5195, 19.768834], [8.147482, 1.5195, 24.30533], [3.804185, 0.0, 15.437951], [7.300298, 0.0, 19.984845], [10.7551, 0.0, 24.567305], [11.168453, 1.5195, 15.453132], [14.66867, 1.5195, 19.984845], [18.109224, 1.5195, 24.530423], [5.492715, 0.0, 17.648766], [8.945693, 0.0, 22.207043], [12.627026, 0.0, 26.685418], [12.866492, 1.5195, 17.646498], [16.314064, 1.5195, 22.207043], [19.739006, 1.5195, 26.761966], [15.440683, 0.0, 17.864208], [18.894519, 0.0, 22.423055], [7.502398, 0.0, 27.054428], [8.072339, 1.5195, 17.872233], [11.526148, 1.5195, 22.423055], [15.099339, 1.5195, 27.001701], [10.433125, 0.0, 17.856608], [13.890742, 0.0, 22.400868], [17.394625, 0.0, 26.968764], [17.803811, 1.5195, 17.856027], [6.52237, 1.5195, 22.400868], [9.782948, 1.5195, 26.92509], [15.360603, 0.0, 14.230995], [4.038239, 0.0, 18.838473], [7.47376, 0.0, 23.375444], [7.955357, 1.5195, 14.236692], [11.406611, 1.5195, 18.838473], [14.857242, 1.5195, 23.362761], [8.757155, 0.0, 18.801205], [12.207752, 0.0, 23.353416], [15.74114, 0.0, 27.946741], [16.120039, 1.5195, 18.79846], [19.576123, 1.5195, 23.353416], [8.140282, 1.5195, 27.996437], [10.274716, 0.0, 15.98069], [13.766997, 0.0, 20.530276], [17.217459, 0.0, 25.101284], [17.660827, 1.5195, 15.987397], [6.398625, 1.5195, 20.530276], [9.815122, 1.5195, 25.06045], [13.762264, 0.0, 17.079993], [17.215737, 0.0, 21.661612], [5.884917, 0.0, 26.213382], [6.397252, 1.5195, 17.095383], [9.847366, 1.5195, 21.661612], [13.488804, 1.5195, 26.139596]]}}, "run_times": ["r²SCAN relaxation of a strained layer in the DFT code (20 atoms): 108 s on 16 vCPUs (Intel Xeon).", "r²SCAN bands and permittivity of a strained layer in the DFT code (20 atoms): 97 s on 16 vCPUs (Intel Xeon).", "r²SCAN, HSE06, dielectric-dependent hybrid and spin–orbit levels of a strained layer in the DFT code (20 atoms): 80 s on 16 vCPUs (Intel Xeon).", "r²SCAN relaxation of a strained layer in the DFT code (20 atoms): 27 s on 16 vCPUs (AMD EPYC).", "r²SCAN bands and permittivity of a strained layer in the DFT code (20 atoms): 119 s on 16 vCPUs (AMD EPYC).", "r²SCAN, HSE06, dielectric-dependent hybrid and spin–orbit levels of a strained layer in the DFT code (20 atoms): 31 s on 16 vCPUs (AMD EPYC).", "r²SCAN relaxation of the superlattice (120 atoms): 65 s on 16 vCPUs (AMD EPYC)."]}